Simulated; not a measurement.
{"series": "Capture at the levels of Y_Al–Y_Al in α-Al₂O₃", "what_changes": "the charge", "about": "These values are gathered from the members' own records, and the series may have further members that aren't given here. A pair of members is compared in the methods that have both. The methods disagree on it if two put it in opposite orders, each by more than any stated margin, and it's otherwise too close to tell if one is within that margin. Signs are counted likewise. A percentage is null where the mean size is within the margin. Agreement between methods doesn't show that they're right.", "quantities": [{"quantity": "the level above the valence band, in eV", "methods_and_checks": ["DFT, in supercells of 120 to 224 sites, with the screened hybrid HSE06, r²SCAN with 1/ε∞ of exact exchange (DD-r²SCAN), the middle-range hybrid HISS and plain r²SCAN. Each has its own band edges and its own curves, along the line between the two charges' minima. A small v is a vacancy. HSE06's levels passed their lab check, missing 55 measured ones, mostly in Si, Ge and GaN, by 0.13 eV on average (10% of the gap), while HISS's and r²SCAN's failed it. HSE06's differences within a host missed by 0.14 eV, nearly their own mean size, its only three in oxides were about 0.4 eV too shallow, and no gate oxide or silicon nitride was checked."], "members": [{"member": "(+2/+1)", "note": "Its own record has further notes. It's outside the gap in r²SCAN.", "HSE06": 0.21, "DD-r²SCAN": 1.25, "HISS": 0.7, "r²SCAN": -0.36}, {"member": "(+1/0)", "HSE06": 0.58, "DD-r²SCAN": 1.56, "HISS": 0.99, "r²SCAN": 0.08}, {"member": "(0/-1)", "HSE06": 7.86, "DD-r²SCAN": 9.01, "HISS": 8.65, "r²SCAN": 7.02}], "agreement": {"margin": 0.03, "all methods": {"on_each_pair's_order": {"agree": 3, "disagree": 0}}, "DD-r²SCAN against HSE06": {"on_each_member's_sign": {"agree": 3, "disagree": 0}, "on_each_pair's_order": {"agree": 3, "disagree": 0}, "mean_difference": 1.06, "mean_absolute_difference_as_percent_of_the_mean_size": 36.6, "mean_absolute_difference_in_changes_between_members_as_percent_of_their_mean_size": 2.2}, "HISS against HSE06": {"on_each_member's_sign": {"agree": 3, "disagree": 0}, "on_each_pair's_order": {"agree": 3, "disagree": 0}, "mean_difference": 0.563, "mean_absolute_difference_as_percent_of_the_mean_size": 19.5, "mean_absolute_difference_in_changes_between_members_as_percent_of_their_mean_size": 5.0}, "r²SCAN against HSE06": {"on_each_pair's_order": {"agree": 3, "disagree": 0}, "mean_difference": -0.637, "mean_absolute_difference_as_percent_of_the_mean_size": 22.1, "mean_absolute_difference_in_changes_between_members_as_percent_of_their_mean_size": 4.4}}}, {"quantity": "the mean of the two charges' relaxation energies, in eV", "methods_and_checks": ["DFT, in supercells of 120 to 224 sites, with the screened hybrid HSE06, r²SCAN with 1/ε∞ of exact exchange (DD-r²SCAN), the middle-range hybrid HISS and plain r²SCAN. Each has its own band edges and its own curves, along the line between the two charges' minima. A small v is a vacancy. These missed their lab check: 20 in HSE06, mostly in GaN, were too large by 0.17 eV on average (53% of their mean), as an offset and not a factor, though changes within a host were good to 28%."], "members": [{"member": "(+2/+1)", "note": "Its own record has further notes. HSE06's, DD-r²SCAN's, HISS's and r²SCAN's rest on an extended curve.", "HSE06": 1.43, "DD-r²SCAN": 1.81, "HISS": 1.78, "r²SCAN": 0.64}, {"member": "(+1/0)", "note": "HSE06's rests on an extended curve.", "HSE06": 1.31, "DD-r²SCAN": 1.59, "HISS": 1.56, "r²SCAN": 0.71}, {"member": "(0/-1)", "note": "HSE06's, DD-r²SCAN's, HISS's and r²SCAN's rest on an extended curve.", "HSE06": 1.5, "DD-r²SCAN": 1.62, "HISS": 1.59, "r²SCAN": 1.47}], "agreement": {"margin": 0.03, "all methods": {"on_each_member's_sign": {"agree": 3, "disagree": 0}, "on_each_pair's_order": {"agree": 0}}, "DD-r²SCAN against HSE06": {"on_each_member's_sign": {"agree": 3, "disagree": 0}, "mean_difference": 0.26, "mean_absolute_difference_as_percent_of_the_mean_size": 18.4, "mean_absolute_difference_in_changes_between_members_as_percent_of_their_mean_size": 136.8}, "HISS against HSE06": {"on_each_member's_sign": {"agree": 3, "disagree": 0}, "mean_difference": 0.23, "mean_absolute_difference_as_percent_of_the_mean_size": 16.3, "mean_absolute_difference_in_changes_between_members_as_percent_of_their_mean_size": 136.8}, "r²SCAN against HSE06": {"on_each_member's_sign": {"agree": 3, "disagree": 0}, "mean_difference": -0.473, "mean_absolute_difference_as_percent_of_the_mean_size": 33.5, "mean_absolute_difference_in_changes_between_members_as_percent_of_their_mean_size": 400.0}}}, {"quantity": "the classical barrier to capturing a hole, in eV, where the level is in the gap and the curves give one under 2.5", "methods_and_checks": ["DFT, in supercells of 120 to 224 sites, with the screened hybrid HSE06, r²SCAN with 1/ε∞ of exact exchange (DD-r²SCAN), the middle-range hybrid HISS and plain r²SCAN. Each has its own band edges and its own curves, along the line between the two charges' minima. A small v is a vacancy. These missed their lab check: half of 16 in HSE06 were 0.12 to 2.3 eV where the measured activation energy is under 0.09, so a high one doesn't show that the real capture is slow."], "members": [{"member": "(+2/+1)", "note": "Its own record has further notes. HSE06's and DD-r²SCAN's rest on an extended curve.", "DD-r²SCAN": 0.04}, {"member": "(+1/0)", "note": "HSE06's, DD-r²SCAN's and HISS's rest on an extended curve.", "HSE06": 0.06, "DD-r²SCAN": 0.0, "HISS": 0.04}, {"member": "(0/-1)", "note": "HSE06's is over 2.5."}]}]}